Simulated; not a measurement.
{"formula": "Ta5Ge3", "space_group": "I4/mcm", "property": "relaxed structure and ground state", "method": {"name": "r²SCAN", "program": "ABINIT 10.8.3", "in_general": "The crystal is relaxed with density functional theory in ABINIT, a plane-wave PAW code, using r²SCAN, a meta-GGA functional, with spin. DFT starts from a learned potential's guess (PET-MAD or PET-OMat) where that lies near the starting structure, and from the starting structure too where the guess goes far. A few collinear magnetic orders are tried wherever a moment survives, and the relaxation keeps the starting symmetry unless such an order lowers it. All this is at 0 K, for perfectly ordered crystals, without zero-point energy, spin–orbit coupling, a Hubbard U or long-range dispersion forces. ABINIT's PAW files are the JTH set, which was made with PBE."}, "structure": {"cell": {"a": 6.635, "c": 12.03}, "sites": [["Ta", "4c", 0, 0, 0], ["Ta", "16l", 0.1607, 0.6607, 0.1542], ["Ge", "4a", 0, 0, 0.25], ["Ge", "8h", 0.3638, 0.8638, 0]], "relaxed_in": "r²SCAN", "starting_structure": "a calculated one from the Materials Project", "before_relaxation": {"space_group": "I4/mcm", "cell": {"a": 6.635, "c": 12.017}, "sites": [["Ta", "4c", 0, 0, 0], ["Ta", "16l", 0.1608, 0.6608, 0.1538], ["Ge", "4a", 0, 0, 0.25], ["Ge", "8h", 0.3641, 0.8641, 0]]}}, "values": {"volume_Å3_per_atom": 16.55, "density_g_per_cm3": 14.08, "formation_energy_eV_per_atom": -0.408, "band_gap_eV": 0.0, "magnetic_order": "none"}, "notes_on_the_results": {"notes": ["Relaxed Ta₅Ge₃: space group I4/mcm, 16 atoms in the primitive cell, 16.55 Å³ per atom, 14.08 g/cm³", "Neighbours: Ta1 has 6 Ge (4 at 2.58 and 2 at 3.01 Å) and 8 Ta at 3.11 Å. Ta2 has 5 Ge (1 at 2.66, 2 at 2.71 and 2 at 2.74 Å) and 10 Ta (6 at 2.85 to 3.14 and 4 at 3.52 Å). Ge1 has 10 Ta (8 at 2.74 and 2 at 3.01 Å). Ge2 has 1 Ge at 2.56 Å and 8 Ta (2 at 2.58, 2 at 2.66 and 4 at 2.71 Å).", "Formation energy: −0.408 eV per atom, from bcc Ta (space group Im-3m) and Ge (space group Fd-3m).", "Magnetism: no moments. No lower state came from starting with parallel spins.", "Band gap (r²SCAN): none, so it is a metal. The density of states at the Fermi level, averaged over about 0.1 eV, is 0.40 per eV per atom."]}, "run_times": {"this_calculation": ["ABINIT, r²SCAN single point, 4 runs (16 atoms): from 4.9 min (16 k-points, spin-polarised, light settings) to 11 min (5×5×5 k-mesh, spin-polarised, light settings) on 16 vCPUs (AMD EPYC), summing to 30 min.", "The learned potential PET-OMat, finite-difference Hessian to precondition DFT's relaxation, 2 runs (16 atoms): 11 to 13 s each on 4 vCPUs (AMD EPYC).", "ABINIT, r²SCAN relaxation, 2 runs (16 atoms): 10 min (75 k-points, 3 steps) and 17 min (200 k-points, 2 steps) on 16 vCPUs (AMD EPYC).", "ABINIT, r²SCAN single point with band energies (16 atoms, 200 k-points, bands at 61 k-points): 15 min on 16 vCPUs (AMD EPYC).", "Together these used 19 vCPU-hours."]}}